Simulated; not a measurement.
{"material": "amorphous SiO₂/largely crystalline HfO₂ with an oxide layer of 75% Tb and 25% Y", "family": "dipole layers between amorphous silica and largely crystalline hafnia", "design": {"dopant": "Tb", "codopant": "Y", "share": 25}, "added_cations_1e14_per_cm2": {"Tb": 5.44, "Y": 1.81}, "method": "Learned potentials made this structure. NEP89 quenched the two films, and PET-MAD relaxed them, and then, with every mass set to 25 u, melted the middle of the stack at 5000 K, held it at 3200 K for 4.5 ps, cooled it to 1400 K in 9 ps and then to 100 K, and relaxed it. r²SCAN in our DFT code at 500 eV (PAW, Γ point, dipole correction) then relaxed it for up to 12 steps, towards 0.12 eV/Å. Atoms tagged 0 stayed where the potentials put them, and those tagged 2 moved as one body. The undoped stacks' and crystalline oxides' values were calculated beforehand in our DFT code, with the same PAW files. A threshold shift is the vacuum step of a blank, which is the same stack with a layer of HfO₂, less this stack's. The learned potential is poor for open 4f shells, so it melted Y in place of Tb, and only the DFT relaxation tells the two apart. There Tb is trivalent, with its 4f electrons held in the core, so their levels are left out of the gap.", "check_against_measurements": "This method missed its check: for six elements, differences between mean shifts were 0.32 V off, where 0.25 was allowed and predicting no change gives 0.44. That supports a large change's direction, and not its size. The other quantities are unchecked. No measured shift was compared for Tb. Measured with Y alone, in other stacks: −0.14 V for 0.1 nm of its oxide, and −0.22 V for 0.7 nm (Zheng et al., IEEE Transactions on Electron Devices, 2022).", "limits": "There is no silicon channel, gate metal or fixed charge, and the layer was put at the interface by hand. The potentials have no explicit long-range electrostatics. PET-MAD's energies favour large dipoles more than r²SCAN's do, so it probably exaggerates differences between layers. The slab's free faces can set its gap. The melt's height is fixed by an assumed volume for each oxide, which the added thickness mostly repeats.", "note": "This is one small glass. Its step scatters from glass to glass by 0.6 to 1.2 V, depending on the layer, so only the mean of many is a prediction. A state's shares are as our DFT code divides it among the atoms, and another division would give other shares.", "caution": "Some of these results are doubtful; see the notes after them.", "zero_of_the_shifts": "The blank only adds HfO₂ to HfO₂, which should shift nothing, yet its vacuum step lies 0.26 ± 0.05 V from that of the stack with no layer, for an unknown cause. So the zero of these shifts is unsure by about that much, and those from the blank were mostly more negative than the measured ones.", "threshold_shift_of_all_cells_V": {"mean": -0.45, "standard_error": 0.07, "cells": 126, "mean_from_the_stack_with_no_layer": -0.193}, "r2SCAN": {"vacuum_step_hafnia_less_silica_eV": -1.17, "slab_gap_eV": 4.082, "highest_filled_state_shares": {"O": 0.93, "Si": 0.0, "Hf": 0.01, "Y": 0.02, "Tb": 0.05}, "lowest_empty_state_shares": {"O": 0.4, "Si": 0.0, "Hf": 0.6, "Y": 0.0, "Tb": 0.0}, "threshold_shift_V": 0.422, "largest_force_left_eV_per_angstrom": 0.057, "dopants": {"Tb": {"effective_coordination_number": 5.16, "oxygen_bond_angstrom": 2.281, "share_of_its_oxygens_on_Si": 0.33, "share_of_its_oxygens_on_Hf": 0.5}, "Y": {"effective_coordination_number": 4.93, "oxygen_bond_angstrom": 2.252, "share_of_its_oxygens_on_Si": 0.18, "share_of_its_oxygens_on_Hf": 0.55}}, "Si_O_Si_bridges": 45, "oxygens_on_one_Si": 6, "O_O_bonds": 0}, "structure_from_the_learned_potentials": {"cell_angstrom": [10.5, 10.5, 29.0], "elements": "O Si Si O Si Si O O O O O O O O Si Si O Si O O Si O Si O O O O O O O O O Si Si Si Si O Si O O O O O O O O O Si Si Si O O Si O Si Si Si O O Si O Si O O O O O O O O Si O O O O Hf O Hf Hf O O Hf O O Hf O O O O O O O O O Hf O O O O Hf Hf O Hf Hf Hf O O Hf O Hf O O Hf Hf Hf O Hf O Hf Hf O Hf O O O O O O O O O O O O Hf O O Hf O O Hf Hf O O O O O O O O O Y Tb Tb Tb O Tb O Tb Y O O O Tb", "tags": "00111101010010011110101010000111100000111001111110000100010111100000100121211221211121122222111212121221122221222221121211111112212111122221121211111111111111111111", "positions_angstrom": [[3.792, 8.636, 7.695], [7.759, 6.128, 5.962], [9.813, 1.019, 9.372], [4.235, 9.34, 12.294], [10.434, 8.719, 8.91], [1.587, 10.114, 10.731], [2.529, 9.743, 5.766], [3.93, 5.076, 9.83], [0.84, 8.974, 7.57], [9.654, 7.337, 9.012], [9.82, 1.981, 8.098], [0.315, 0.647, 6.078], [0.89, 8.756, 10.234], [5.934, 2.507, 5.672], [5.158, 8.145, 8.437], [4.412, 0.029, 13.368], [7.53, 3.317, 11.775], [3.196, 1.134, 9.161], [4.346, 1.47, 12.618], [5.305, 6.587, 8.054], [1.656, 9.753, 13.846], [7.894, 6.068, 7.573], [4.657, 5.304, 11.255], [7.062, 10.428, 5.626], [6.522, 3.299, 9.416], [6.581, 5.103, 5.514], [7.075, 1.338, 7.824], [5.059, 8.904, 5.389], [7.426, 7.683, 5.553], [5.253, 8.332, 10.05], [1.499, 10.37, 12.315], [6.478, 1.062, 10.535], [7.289, 4.27, 10.465], [0.003, 4.905, 6.101], [1.467, 10.311, 6.851], [2.9, 5.617, 5.895], [6.392, 8.9, 7.694], [5.436, 4.038, 5.98], [4.234, 4.003, 12.126], [4.226, 6.721, 11.878], [8.927, 1.796, 10.432], [0.161, 3.307, 5.948], [8.515, 2.015, 5.775], [6.257, 5.405, 10.966], [0.711, 0.901, 10.208], [8.331, 1.041, 12.803], [3.107, 2.305, 10.341], [7.698, 1.689, 11.5], [6.122, 1.757, 9.064], [7.073, 1.446, 6.206], [10.377, 5.223, 7.7], [4.625, 1.343, 8.404], [3.629, 8.592, 6.06], [8.612, 4.976, 9.811], [6.535, 8.962, 6.055], [9.963, 1.967, 6.478], [4.356, 5.309, 8.319], [2.04, 2.769, 12.882], [9.2, 5.596, 5.38], [3.37, 2.613, 11.956], [3.042, 10.281, 10.062], [5.13, 8.103, 11.692], [9.405, 9.99, 8.995], [1.372, 5.433, 5.427], [4.016, 4.548, 5.308], [2.956, 5.472, 7.521], [5.168, 4.098, 7.595], [2.117, 0.875, 7.925], [9.326, 6.662, 17.915], [3.246, 7.139, 5.488], [9.157, 5.873, 8.553], [5.573, 10.304, 14.46], [4.162, 7.425, 23.692], [5.881, 9.334, 18.024], [0.664, 10.24, 23.647], [5.888, 0.095, 19.596], [4.189, 9.141, 20.049], [0.664, 3.62, 22.157], [4.164, 8.871, 22.17], [9.486, 3.949, 17.961], [5.916, 5.035, 21.675], [2.418, 5.346, 19.53], [4.167, 6.428, 19.718], [5.975, 6.743, 17.943], [4.163, 3.619, 22.159], [0.601, 1.166, 19.876], [3.741, 5.232, 15.162], [5.916, 10.284, 21.685], [0.663, 4.985, 23.632], [7.661, 10.239, 23.646], [7.666, 4.986, 23.632], [2.414, 5.033, 21.676], [7.638, 3.892, 19.871], [9.388, 9.215, 18.239], [2.458, 0.036, 19.54], [7.661, 2.181, 23.688], [2.401, 6.9, 17.965], [7.661, 7.426, 23.69], [7.845, 8.613, 16.203], [5.913, 6.281, 23.262], [7.621, 7.954, 18.247], [4.162, 2.179, 23.69], [0.664, 8.873, 22.172], [0.618, 2.61, 18.468], [7.586, 2.653, 18.108], [2.414, 2.505, 21.875], [9.414, 7.758, 21.88], [7.664, 8.872, 22.171], [9.412, 10.285, 21.69], [5.914, 5.349, 19.541], [5.913, 7.758, 21.879], [2.413, 10.286, 21.688], [9.413, 6.28, 23.262], [9.412, 1.038, 23.271], [2.413, 6.281, 23.262], [2.271, 1.508, 18.01], [9.342, 5.293, 19.543], [0.664, 2.181, 23.686], [9.346, 0.125, 19.636], [5.913, 1.034, 23.269], [0.841, 9.108, 19.912], [0.525, 7.826, 18.31], [10.432, 3.007, 14.843], [4.136, 1.223, 19.763], [0.625, 3.845, 20.044], [5.762, 4.026, 17.968], [7.649, 1.206, 19.688], [9.412, 2.506, 21.876], [4.168, 10.237, 23.644], [7.658, 6.448, 19.793], [4.164, 4.985, 23.632], [3.037, 9.59, 17.85], [0.622, 6.322, 19.757], [5.816, 1.432, 17.899], [4.247, 7.936, 18.245], [9.414, 5.033, 21.674], [5.912, 2.506, 21.876], [7.662, 3.62, 22.157], [2.414, 7.759, 21.88], [4.105, 3.924, 19.982], [4.036, 2.693, 18.277], [2.413, 1.036, 23.27], [7.598, 9.16, 20.009], [0.664, 7.426, 23.691], [6.391, 7.969, 12.658], [0.401, 0.069, 14.504], [1.748, 8.198, 13.862], [0.882, 5.392, 15.613], [9.465, 1.346, 17.817], [3.054, 10.49, 14.388], [4.4, 8.13, 16.093], [2.195, 3.709, 15.163], [9.256, 4.688, 15.784], [10.429, 1.775, 13.142], [6.333, 7.79, 14.837], [0.677, 8.495, 16.453], [2.354, 7.017, 15.55], [7.594, 3.134, 16.19], [4.5, 0.059, 16.365], [9.584, 9.927, 16.169], [2.284, 3.997, 17.99], [4.05, 2.532, 16.175], [7.209, 5.756, 15.184], [5.691, 4.275, 15.713]]}, "structure_after_r2SCAN": {"cell_angstrom": [10.5, 10.5, 29.0], "elements": "O Si Si O Si Si O O O O O O O O Si Si O Si O O Si O Si O O O O O O O O O Si Si Si Si O Si O O O O O O O O O Si Si Si O O Si O Si Si Si O O Si O Si O O O O O O O O Si O O O O Hf O Hf Hf O O Hf O O Hf O O O O O O O O O Hf O O O O Hf Hf O Hf Hf Hf O O Hf O Hf O O Hf Hf Hf O Hf O Hf Hf O Hf O O O O O O O O O O O O Hf O O Hf O O Hf Hf O O O O O O O O O Y Tb Tb Tb O Tb O Tb Y O O O Tb", "tags": "00111101010010011110101010000111100000111001111110000100010111100000100121211221211121122222111212121221122221222221121211111112212111122221121211111111111111111111", "positions_angstrom": [[3.792, 8.636, 7.695], [7.759, 6.128, 5.962], [9.794, 0.987, 9.347], [4.106, 9.239, 12.207], [10.417, 8.709, 8.89], [1.586, 10.093, 10.656], [2.529, 9.743, 5.766], [3.934, 5.05, 9.824], [0.84, 8.974, 7.57], [9.635, 7.333, 9.008], [9.82, 1.981, 8.098], [0.315, 0.647, 6.078], [0.892, 8.728, 10.19], [5.934, 2.507, 5.672], [5.158, 8.145, 8.437], [4.248, -0.07, 13.276], [7.552, 3.27, 11.748], [3.192, 1.136, 9.143], [4.199, 1.378, 12.546], [5.305, 6.587, 8.054], [1.481, 9.608, 13.688], [7.894, 6.068, 7.573], [4.643, 5.233, 11.26], [7.062, 10.428, 5.626], [6.536, 3.292, 9.398], [6.581, 5.103, 5.514], [7.075, 1.338, 7.824], [5.059, 8.904, 5.389], [7.426, 7.683, 5.553], [5.223, 8.304, 10.033], [1.415, 10.367, 12.22], [6.427, 1.048, 10.505], [7.297, 4.248, 10.461], [0.003, 4.905, 6.101], [1.467, 10.311, 6.851], [2.9, 5.617, 5.895], [6.392, 8.9, 7.694], [5.436, 4.038, 5.98], [4.216, 3.917, 12.105], [4.207, 6.648, 11.888], [8.931, 1.683, 10.482], [0.161, 3.307, 5.948], [8.515, 2.015, 5.775], [6.245, 5.35, 10.99], [0.717, 0.869, 10.114], [8.168, 0.945, 12.799], [3.058, 2.316, 10.289], [7.634, 1.63, 11.485], [6.108, 1.76, 9.046], [7.073, 1.446, 6.206], [10.377, 5.223, 7.7], [4.625, 1.343, 8.404], [3.629, 8.592, 6.06], [8.616, 4.967, 9.811], [6.535, 8.962, 6.055], [9.963, 1.967, 6.478], [4.356, 5.309, 8.319], [1.921, 2.728, 12.784], [9.2, 5.596, 5.38], [3.273, 2.574, 11.913], [3.055, 10.276, 10.03], [5.076, 8.05, 11.649], [9.374, 9.967, 8.958], [1.372, 5.433, 5.427], [4.016, 4.548, 5.308], [2.956, 5.472, 7.521], [5.168, 4.098, 7.595], [2.117, 0.875, 7.925], [9.029, 6.367, 17.603], [3.246, 7.139, 5.488], [9.157, 5.873, 8.553], [5.389, 10.198, 14.367], [3.86, 7.146, 23.385], [5.575, 9.074, 17.755], [0.362, 9.96, 23.34], [5.614, -0.169, 19.32], [3.892, 8.863, 19.757], [0.362, 3.34, 21.85], [3.862, 8.592, 21.863], [9.196, 3.666, 17.696], [5.614, 4.755, 21.368], [2.106, 5.068, 19.218], [3.864, 6.14, 19.429], [5.68, 6.485, 17.659], [3.861, 3.339, 21.852], [0.308, 0.901, 19.566], [3.506, 5.027, 14.967], [5.614, 10.005, 21.378], [0.361, 4.706, 23.325], [7.36, 9.959, 23.339], [7.364, 4.707, 23.325], [2.112, 4.754, 21.369], [7.335, 3.624, 19.578], [9.095, 8.93, 17.942], [2.15, -0.234, 19.252], [7.359, 1.902, 23.381], [2.102, 6.612, 17.676], [7.359, 7.146, 23.384], [7.556, 8.319, 15.966], [5.611, 6.002, 22.955], [7.332, 7.676, 17.977], [3.86, 1.9, 23.383], [0.362, 8.594, 21.865], [0.327, 2.32, 18.142], [7.311, 2.378, 17.826], [2.112, 2.225, 21.568], [9.112, 7.479, 21.573], [7.362, 8.593, 21.864], [9.11, 10.006, 21.383], [5.622, 5.077, 19.237], [5.611, 7.479, 21.572], [2.111, 10.006, 21.381], [9.111, 6.0, 22.955], [9.11, 0.758, 22.964], [2.111, 6.001, 22.955], [2.006, 1.234, 17.718], [9.053, 5.017, 19.251], [0.362, 1.902, 23.38], [9.069, -0.16, 19.336], [5.611, 0.754, 22.962], [0.519, 8.839, 19.617], [0.229, 7.553, 17.998], [10.267, 2.763, 14.772], [3.846, 0.935, 19.46], [0.356, 3.566, 19.722], [5.482, 3.766, 17.659], [7.379, 0.932, 19.407], [9.111, 2.227, 21.569], [3.866, 9.958, 23.337], [7.37, 6.174, 19.504], [3.863, 4.705, 23.325], [2.66, 9.268, 17.597], [0.319, 6.058, 19.457], [5.546, 1.181, 17.649], [3.937, 7.655, 17.984], [9.112, 4.754, 21.368], [5.61, 2.226, 21.569], [7.36, 3.341, 21.85], [2.112, 7.48, 21.573], [3.804, 3.654, 19.678], [3.768, 2.431, 18.004], [2.111, 0.756, 22.963], [7.309, 8.889, 19.714], [0.362, 7.146, 23.384], [6.357, 7.948, 12.569], [0.202, -0.127, 14.338], [1.565, 8.059, 13.559], [0.594, 5.228, 15.362], [9.171, 1.055, 17.52], [2.868, 10.326, 14.26], [4.091, 7.907, 15.856], [1.947, 3.526, 15.089], [8.99, 4.498, 15.561], [10.31, 1.628, 13.011], [6.036, 7.474, 14.687], [0.35, 8.226, 16.14], [2.092, 6.816, 15.256], [7.35, 2.845, 15.921], [4.202, -0.185, 16.203], [9.262, 9.668, 15.872], [1.992, 3.732, 17.652], [3.79, 2.28, 15.928], [6.942, 5.474, 14.939], [5.435, 3.93, 15.37]]}, "notes_on_the_results": {"known_limit": "Where our DFT code holds a lanthanide's 4f shell in the core, it uses pslibrary's PAW files with an added f projector. That projector was set by agreement with VASP, so a repeat in VASP isn't wholly independent. "}, "run_times": ["melt and quench of 2 cells with the learned potential PET-MAD, 64 runs (164 atoms): 2,499 to 4,549 s each on 4 vCPUs (AMD EPYC, Intel Xeon).", "r²SCAN relaxation in our DFT code, 127 runs (164 atoms): 147 to 1,082 s each on 16 vCPUs (AMD EPYC, Intel Xeon).", "HSE06 single point in our DFT code, 4 runs (164 atoms): 562 to 1,181 s each on 16 vCPUs (AMD EPYC, Intel Xeon)."]}